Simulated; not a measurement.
{"formula": "Ag3Au", "space_group": "I4/mmm", "property": "plasma frequency and Fermi velocity", "method": {"name": "r²SCAN", "program": "The DFT code and BoltzTraP2 26.3.1", "known_error": "In our tests on 28 metals, its plasma frequencies missed the measured ones by 13% in the median and were mostly too high, most of all in the magnets Fe and FeSn, at 1.7 and 2.6 times the measured."}, "notes": ["BoltzTraP2 interpolated the bands from 1724 irreducible k-points. The sums over the Fermi surface are at 300 K, without spin–orbit coupling. The plasma frequency is Drude's, unscreened. All electrons are taken to have one mean free path λ, which isn't calculated. Correlations that make electrons heavier are left out."], "values": {"plasma_frequency_eV": 8.46, "rms_fermi_velocity_1e5_m_per_s": 13.7, "resistivity_times_mean_free_path_1e-16_ohm_m2": 9.55, "lowest_plasma_frequency_eV": 8.37, "highest_plasma_frequency_eV": 8.65, "resistivity_times_mean_free_path_along_best_axis_1e-16_ohm_m2": 9.05, "resistivity_times_mean_free_path_along_worst_axis_1e-16_ohm_m2": 9.83}, "structure": {"cell": {"a": 4.107, "c": 8.222}, "sites": [["Ag", "2a", 0, 0, 0], ["Ag", "4d", 0, 0.5, 0.25], ["Au", "2b", 0, 0, 0.5]], "relaxed_in": "r²SCAN", "starting_structure": "a calculated one from the Alexandria database"}, "ground_state": {"method": "r²SCAN", "program": "dft", "energy_above_hull_meV_per_atom": 0, "magnetic_order": "none"}, "notes_on_the_results": {"notes": ["The plasma frequency is 8.37 eV in the ab plane and 8.65 along c, with a root mean square of 8.46.", "The resistivity times λ is 9.83 × 10⁻¹⁶ Ω m² in the ab plane and 9.05 along c, with a harmonic mean of 9.55."]}, "run_times": {"this_property": ["r²SCAN single point with band energies, 6 runs (4 atoms, 600 k-points): from 5 s (bands at 105 k-points) to 14 s (bands at 278 k-points) on 4 vCPUs (AMD EPYC), summing to 59 s.", "r²SCAN single point with band energies, 2 runs (4 atoms, 600 k-points, bands at 862 k-points): 6 to 8 s each on 16 vCPUs (AMD EPYC).", "BoltzTraP2, band interpolation and Boltzmann transport, 4 runs (4 atoms, 3 bands): from 9 s (657 irreducible k-points) to 37 s (1,724 irreducible k-points) on 4 vCPUs (Intel Xeon), summing to 67 s.", "Together these used 12 vCPU-minutes."]}}